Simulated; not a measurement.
{"formula": "Sc6Si2TeSe3", "space_group": "C2/m", "property": "plasma frequency and Fermi velocity", "method": {"name": "r²SCAN", "program": "The DFT code and BoltzTraP2 26.3.1", "known_error": "In our tests on 28 metals, its plasma frequencies missed the measured ones by 13% in the median and were mostly too high, most of all in the magnets Fe and FeSn, at 1.7 and 2.6 times the measured."}, "notes": ["BoltzTraP2 interpolated the bands from 614 irreducible k-points. The sums over the Fermi surface are at 300 K, without spin–orbit coupling. The plasma frequency is Drude's, unscreened. All electrons are taken to have one mean free path λ, which isn't calculated. Correlations that make electrons heavier are left out."], "structure": {"cell": {"a": 17.109, "b": 3.904, "c": 7.916, "beta": 103.35}, "sites": [["Sc", "4i", 0.1707, 0, 0.5774], ["Sc", "4i", 0.1744, 0, 0.1096], ["Sc", "4i", 0.4901, 0, 0.7265], ["Si", "4i", 0.3318, 0, 0.662], ["Te", "2a", 0, 0, 0], ["Se", "2c", 0, 0, 0.5], ["Se", "4i", 0.3373, 0, 0.1633]], "relaxed_in": "r²SCAN", "starting_structure": "a calculated one from the Alexandria database"}, "values": {"plasma_frequency_eV": 3.34, "rms_fermi_velocity_1e5_m_per_s": 5.35, "resistivity_times_mean_free_path_1e-16_ohm_m2": 24.2, "lowest_plasma_frequency_eV": 2.64, "highest_plasma_frequency_eV": 3.77, "resistivity_times_mean_free_path_along_best_axis_1e-16_ohm_m2": 19.0, "resistivity_times_mean_free_path_along_worst_axis_1e-16_ohm_m2": 36.8}, "ground_state": {"method": "r²SCAN", "program": "dft", "energy_above_hull_meV_per_atom": 33, "magnetic_order": "none"}, "notes_on_the_results": {"notes": ["The plasma frequency is 3.77 eV along b, 3.50 at 4° from a and 2.64 at 4° from the normal to the ab plane, with a root mean square of 3.34. On their own k-mesh, these sums have 0.32 states per eV and atom at the Fermi level.", "The resistivity times λ is 19.0 × 10⁻¹⁶ Ω m² along b, 22.7 at 4° from a and 36.8 at 4° from the normal to the ab plane, with a harmonic mean of 24.2."]}, "run_times": {"this_property": ["r²SCAN single point with band energies, 5 runs (12 atoms, 200 k-points): from 13 s (bands at 82 k-points) to 27 s (bands at 614 k-points) on 16 vCPUs (AMD EPYC), summing to 1.7 min.", "BoltzTraP2, band interpolation and Boltzmann transport, 3 runs (12 atoms, 4 bands): from 3 s (82 irreducible k-points) to 3 s (614 irreducible k-points) on 4 vCPUs (AMD EPYC), summing to 9 s.", "Together these used 27 vCPU-minutes."]}}